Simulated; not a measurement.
{"formula": "CsVN2", "space_group": "Fd-3m", "property": "spin–orbit splittings at the band edges", "method": {"name": "r²SCAN with spin–orbit coupling", "program": "dft", "known_error": "In our tests on 11 semiconductors with no atom heavier than tellurium, r²SCAN's split-off energies were typically 5% under the measured ones (in Carrier and Wei, arXiv:cond-mat/0403409), while its gaps are usually too narrow, and its spin splittings have had only one test against measurement (Sakano et al., arXiv:1205.3005)."}, "notes": ["The bands, and so the gap, were made self-consistent with spin–orbit coupling, with no atom moved.", "The crystal has an inversion, which with time reversal keeps every level twofold, so no band's spins are split."], "structure": {"origin_choice": 2, "cell": {"a": 8.316}, "sites": [["Cs", "8a", 0.125, 0.125, 0.125], ["V", "8b", 0.375, 0.375, 0.375], ["N", "16d", 0.5, 0.5, 0.5]], "relaxed_in": "r²SCAN", "starting_structure": "a calculated one from the Materials Project"}, "values": {"r²SCAN_gap_without_the_coupling_eV": 0.77, "r²SCAN_gap_with_the_coupling_eV": 0.76, "valence_top_at": "L", "conduction_bottom_at": "Γ", "valence_spin_splitting_meV": 0, "valence_spin_splitting_coefficient_α_eV_Å": 0, "conduction_spin_splitting_meV": 0, "conduction_spin_splitting_coefficient_α_eV_Å": 0}, "ground_state": {"method": "r²SCAN", "program": "dft", "energy_above_hull_meV_per_atom": 0, "magnetic_order": "none"}, "notes_on_the_results": {"notes": ["Without the coupling, neither edge is a threefold level that lies clear of the other bands, so no split-off energy is given.", "The remaining notes are on the crystal's structure and ground state.", "At its size, the gap in r²SCAN is typically 20 to 40% too narrow, by our tests, and can be under half the real one."]}, "run_times": {"this_property": ["r²SCAN+SOC single point with band energies (8 atoms, 5×5×5 k-mesh, with a search for the band edges over many further k-points): 6 s on 16 vCPUs (AMD EPYC)."]}}